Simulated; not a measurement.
{"formula": "CsTcH2F8", "space_group": "P-1", "property": "relaxed structure and formation energy", "method": {"name": "r²SCAN", "program": "dft", "known_error": "On oxides and halides in our tests, it missed measured formation enthalpies by 0.07 eV per atom and volumes by 1% on average. Its competing phases and elements may have used any of our builds. Put on one zero, their energies agreed within 0.13 meV per atom in nine of ten, but about one magnetic run in fifty ended in another state."}, "notes": ["DFT took every step of the relaxation. No distortion of lower symmetry was looked for, except any that an order of spins or orbitals brings, so the crystal may be unstable against one.", "The hull is built from a list of measured and predicted phases of these elements, in the same method. Most of those were relaxed by a learned potential and then loosely by DFT, which in a few left the potential's cell as it was.", "In our tests the cohesive energies of 22 transition metals missed by 0.4 eV per atom on average, and a compound carries its elements' errors in proportion.", "The density takes Tc's mass number as 98.", "A label such as F1 counts that element's sites, in the structure's order.", "The formation energy is relative to bcc Cs, hcp Tc, H₂ molecules and F₂ molecules.", "Our list of phases has no other structure of this formula, so none was compared.", "Technetium has no stable isotope, so this crystal is radioactive.", "r²SCAN can choose the wrong magnetic order, or give one to a crystal that really has none."], "caution": "Some of these results are doubtful; see the notes after them.", "structure": {"cell": {"a": 5.6, "b": 5.123, "c": 7.974, "alpha": 87.57, "beta": 117.34, "gamma": 112.22}, "sites": [["Cs", "1a", 0, 0, 0], ["Tc", "1g", 0, -0.5, 0.5], ["H", "2i", 0.4465, 0.3057, 0.8259], ["F", "2i", 0.1406, 0.4271, 0.3455], ["F", "2i", 0.3615, 0.7959, 0.6491], ["F", "2i", 0.1343, 0.2418, 0.6646], ["F", "2i", 0.3733, 0.6606, 1.0604]], "relaxed_in": "r²SCAN", "before_relaxation": {"source": "a calculated one from the Alexandria database", "space_group": "P-1", "cell": {"a": 5.042, "b": 5.069, "c": 8.473, "alpha": 91.1, "beta": 103.46, "gamma": 109.33}, "sites": [["Cs", "1a", 0, 0, 0], ["Tc", "1b", 0, 0, 0.5], ["H", "2i", 0.3049, 0.5009, 0.7912], ["F", "2i", 0.1971, 0.2254, 0.36], ["F", "2i", 0.2293, 0.7749, 0.5061], ["F", "2i", 0.278, 0.2384, 0.696], ["F", "2i", 0.3241, 0.6441, 0.8768]]}}, "values": {"formation_energy_eV_per_atom": -2.297, "energy_above_hull_meV_per_atom": 0, "cohesive_energy_eV_per_atom": 3.85, "band_gap_eV": 0.67, "gap_is_direct": false, "least_direct_gap_eV": 0.7, "density_g_per_cm3": 3.44, "volume_Å3_per_atom": 15.48, "magnetic_order": "ferromagnetic", "kind_of_order_is_decided_in_this_method": false, "net_moment_μB_per_formula_unit": 2.0, "dimensions_of_bonding": 3, "is_polar": false, "nearest_neighbours_Å": {"H–F": 0.95, "Tc–F": 1.85, "Cs–F": 3.06}, "neighbours": {"Cs": "12 F at 3.06 to 3.53 Å [2 more F at 3.99 Å]", "Tc": "6 F (4 at 1.85 and 2 at 1.93 Å) [TcF₆ octahedron]", "H": "1 F at 0.95 Å, facing 1 F at 1.53 Å (F–H···F 171°)", "F1 and F2": "1 Tc at 1.85 Å and 1 Cs at 3.15 to 3.20 Å", "F3": "1 H at 1.53 Å (bonded to another atom), 1 Tc at 1.93 Å and 1 Cs at 3.18 Å", "F4": "1 H at 0.95 Å and 3 Cs (1 at 3.06, 1 at 3.15 and 1 at 3.53 Å)"}, "lowest_mixture_of_other_formulas": [{"formula": "CsTcF6", "space_group": "R-3m", "share_of_atoms": 0.667, "formation_energy_eV_per_atom": -2.62, "structure_is_by_analogy": true}, {"formula": "HF", "space_group": "Cmc2_1", "share_of_atoms": 0.333, "formation_energy_eV_per_atom": -1.647, "structure_is_from": "our own calculations"}], "energy_above_that_mixture_meV_per_atom": -2}, "notes_on_the_results": {"notes": ["Another state ties with parallel spins, which are shown by convention.", "The lowest orders that were compared lie within 1 meV per magnetic atom of each other, so in this method the crystal would order only below about 10 K, if at all, unless other pairs of spins couple more strongly.", "Started from a learned potential's guess instead, DFT relaxes the crystal into another form, which isn't clearly lower.", "The magnetic order is undecided, since the lowest states are too close to rank with confidence.", "The band gap is indirect, from the zone-boundary point k = (0.5, −0.5, 0) to Γ. Both edges of the gap belong to the majority spin. The least direct gap within one spin lies at the zone-boundary point k = (0, 0.5, −0.5). Here k is in the reciprocal axes of the conventional cell.", "Without a U, the gap in r²SCAN of a compound with moments on an open d shell can be several times too narrow."]}, "run_times": {"relaxation_and_ground_state": ["The learned potential PET-MAD, first guess at the structure, which DFT may not use (12 atoms): 10 s on 4 vCPUs (AMD EPYC).", "r²SCAN single point, 4 runs (12 atoms): from 11 s (90 k-points, light settings) to 18 s (48 k-points, spin-polarised) on 4 vCPUs (Intel Xeon), summing to 58 s.", "r²SCAN single point, 36 runs (spin-polarised): from 5 s (12 atoms, 120 k-points, light settings) to 46 s (12 atoms, 224 k-points) on 16 vCPUs, summing to 7.7 min.", "r²SCAN relaxation, 10 runs (spin-polarised): from 8 s (12 atoms, 48 k-points, 5 steps) to 1.9 min (24 atoms, 54 k-points, 20 steps) on 16 vCPUs, summing to 5.2 min.", "r²SCAN single point with band energies, 2 runs (12 atoms, 224 k-points, spin-polarised): 32 s (bands at 380 k-points) and 46 s (bands at 97 k-points) on 16 vCPUs (Intel Xeon).", "Together these used 3.9 vCPU-hours."]}}